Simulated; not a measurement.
{"formula": "Fe3VSe4", "space_group": "P-4", "property": "lattice thermal conductivity", "of": {"temperature_K": 600}, "method": {"name": "the phonons' Boltzmann equation with three-phonon, four-phonon and isotope scattering but none by spins, and wave-like tunnelling between branches, on forces from r²SCAN", "program": "The DFT code, phono3py 4.13 and FourPhonon 1.3, with our own scripts for the force constants", "known_error": "In our test of r²SCAN near 300 K on 44 crystals that are bonded in three dimensions, it lay typically 13% above single crystals' measured values and 50% above polycrystals', and one in ten was off by a factor of 2. None of those was a metal or a magnet, or held hydrogen."}, "notes": ["The crystal is taken as perfectly ordered, and any mixing of its elements on one kind of site, as in a solid solution, would usually lower the conductivity, and greatly if their masses differ widely.", "The conductivity is a mean over directions, for the perfect lattice as it is at 0 K, whether or not that survives to this temperature.", "The force constants were fitted to the forces in 86 randomly displaced supercells, with Born charges found by perturbation theory with PBEsol+U, on the crystal as relaxed in that, with a U of 3.5 eV on Fe and 2.4 eV on V.", "The forces are those of the antiferromagnetic state that was calculated, at 0 K. Heat that the spins carry is left out, and so is their scattering of phonons. That scattering would lower the lattice's part, above all where the spins are disordered. In our test at 300 K, MnF₂, MnO and MnTe, and NiO and Fe₂O₃ with a U, came out at 0.7 to 1.4 times their measured conductivities, but Cr₂O₃ at 3.4 times.", "The strongest bonds set the cubic forces' share, which says little of a loosely held atom.", "The carriers' medians are weighted by the heat that each mode carries, and that of the free path needn't be the product of the other two. These medians follow whichever modes still carry the heat, so more scattering can raise them.", "Branches are counted from the lowest at each wavevector.", "The phonons' mesh has 1,331 wavevectors, and a listed mode's share of the heat is that of all its equivalent wavevectors together. The modes nearest Γ also stand for the longer waves that the mesh misses, so their shares, and those of the lowest frequencies, depend on the mesh. The four-phonon rates are sampled at random, so the lifetime and share of a mode that is scattered mostly that way can be far off.", "Tunnelling between branches is in the conductivity, and is left out of the shares of the heat and of the medians.", "An element's sites are numbered in the order in which the structure lists them.", "The heat capacity and the diffusivity too are the vibrations' alone.", "Wavevectors q are in the reciprocal axes of the conventional cell.", "The remaining notes are on the crystal's structure and ground state.", "r²SCAN's large moments can open a gap in a chalcogenide or pnictide of Fe, Co or Ni that is really a metal, as FeSe is, though a real gap may also be over twice as wide.", "r²SCAN can choose the wrong magnetic order, or give one to a crystal that really has none.", "r²SCAN puts the magnetic metals Cr, Fe and Co too low in energy beside many of their compounds, so this crystal's energy above the hull may be too high."], "caution": "The crystal's structure or ground state is in some doubt; see the notes after the results.", "structure": {"cell": {"a": 5.622, "c": 5.529}, "sites": [["Fe", "1a", 0, 0, 0], ["Fe", "2g", 0, 0.5, 0.4799], ["V", "1b", 0, 0, 0.5], ["Se", "4h", 0.2412, 0.2599, 0.7491]], "relaxed_in": "r²SCAN", "starting_structure": "a calculated one from the Alexandria database"}, "values": {"conductivity_W_per_m_K": 2.5, "conductivity_by_axis_W_per_m_K": {"a": 2.5, "b": 2.5, "c": 2.6}, "isotopically_pure_conductivity_W_per_m_K": 2.5, "conductivity_in_100_nm_grains_W_per_m_K": 1.7, "conductivity_by_axis_within_one_100_nm_grain_W_per_m_K": {"a": 1.6, "b": 1.6, "c": 1.7}, "frequency_below_which_heat_is_carried_in_100_nm_grains_cm-1": {"50%": 40, "90%": 104}, "percent_of_heat_by_the_lowest_three_branches_in_100_nm_grains": 80, "lattice_thermal_diffusivity_mm2_per_s": 1.4, "isochoric_heat_capacity_MJ_per_m3_K": 1.86, "heat_carriers": {"median_free_path_nm": 45, "median_speed_km_per_s": 1.7, "median_lifetime_ps": 20, "percent_of_heat_capacity_that_carries_half_the_heat": 0.77}, "frequency_below_which_heat_is_carried_cm-1": {"50%": 33, "90%": 74}, "percent_of_heat_by_frequency_cm-1": {"0 to 20": 21, "20 to 40": 41, "40 to 60": 23, "60 to 80": 6, "80 to 100": 1, "100 to 120": 2, "over 120": 5}, "percent_of_heat_by_branch": {"1": 26, "2": 30, "3": 31, "4": 2, "5": 2, "6": 2, "7 to 24": 8}, "modes_that_carry_the_most_heat": [{"branch": 3, "at": "q = (1/11, 0, 0)", "equivalent_wavevectors": 4, "frequency_cm-1": 20, "speed_km_per_s": 3.7, "lifetime_ps": 57, "percent_of_heat": 4.2}, {"branch": 3, "at": "q = (1/11, 0, 1/11)", "equivalent_wavevectors": 8, "frequency_cm-1": 25, "speed_km_per_s": 3.2, "lifetime_ps": 44, "percent_of_heat": 4.1}, {"branch": 2, "at": "q = (1/11, 0, 0)", "equivalent_wavevectors": 4, "frequency_cm-1": 9, "speed_km_per_s": 1.6, "lifetime_ps": 180, "percent_of_heat": 2.6}, {"branch": 1, "at": "q = (1/11, 0, 0)", "equivalent_wavevectors": 4, "frequency_cm-1": 9, "speed_km_per_s": 1.6, "lifetime_ps": 160, "percent_of_heat": 2.2}, {"branch": 3, "at": "q = (1/11, 1/11, 1/11)", "equivalent_wavevectors": 8, "frequency_cm-1": 30, "speed_km_per_s": 3.0, "lifetime_ps": 30, "percent_of_heat": 2.2}, {"branch": 2, "at": "q = (1/11, 0, 1/11)", "equivalent_wavevectors": 8, "frequency_cm-1": 17, "speed_km_per_s": 2.2, "lifetime_ps": 48, "percent_of_heat": 2.1}, {"branch": 1, "at": "q = (1/11, 0, 1/11)", "equivalent_wavevectors": 8, "frequency_cm-1": 13, "speed_km_per_s": 1.6, "lifetime_ps": 82, "percent_of_heat": 2.1}, {"branch": 3, "at": "q = (0, 0, 1/11)", "equivalent_wavevectors": 2, "frequency_cm-1": 19, "speed_km_per_s": 3.4, "lifetime_ps": 59, "percent_of_heat": 1.9}], "heat_capacity_weighted_anharmonic_linewidth_percent_of_frequency": 2.5, "that_linewidth_without_four_phonon_scattering_percent": 1.2, "cubic_forces_at_classical_thermal_displacements_percent_of_harmonic": 29, "four_phonon_percent_of_heat_carrying_phonons_scattering": 26, "tunnelling_percent_of_conductivity": 3}, "ground_state": {"method": "r²SCAN", "program": "dft", "energy_above_hull_meV_per_atom": 70, "magnetic_order": "antiferromagnetic"}, "notes_on_the_results": {"notes": ["The conductivity would be 42% higher without four-phonon scattering, and unchanged in the relaxation-time approximation.", "Our own correction for the longest sound waves, which phono3py's mesh samples poorly, gives 12% of the conductivity.", "The grains' walls are taken to scatter every phonon. The conductivity in grains includes 0.09 W/(m K) of tunnelling, which was calculated again with the walls' scattering added to the modes' widths. The values by axis within one grain include tunnelling.", "Tunnelling isn't calculated again for the mean values without four-phonon scattering and with one isotope of each element, but is held at 0.09 W/(m K).", "By the fitted force constants, the lowest optical mode at Γ is 69 cm⁻¹, with 54% of its kinetic energy on Se and 46% on Fe (46% on Fe2); and the lowest mode of the waves that double the cell, at X, is 36 cm⁻¹, moving the atoms mostly along c, with 59% of its kinetic energy on Se and 32% on Fe (22% on Fe2 and 10% on Fe1). Under 40 cm⁻¹ the fit can be off by tens of cm⁻¹, and can hide a weak instability. A mode can be low because its atoms are heavy, so these shares needn't show which atom is held most loosely.", "A separate calculation of its harmonic spectrum, by frozen waves, found no imaginary mode at its own wavevectors.", "The remaining notes are on the crystal's structure and ground state.", "The crystal's relaxation began in space group P-43m with 8 atoms in the primitive cell, and didn't keep that symmetry.", "Against the structure on which the magnetic orders were first compared, the lowest one's relaxation strains the crystal by up to 1.7% and shifts atoms by up to 0.11 Å."]}, "run_times": {"this_property": ["Drawing of randomly displaced supercells: 1 s on 4 vCPUs (AMD EPYC).", "r²SCAN single point, 90 runs (spin-polarised): from 29 s (48 atoms, 2×2×2 k-mesh) to 2.2 min (80 atoms, 8 k-points) on 16 vCPUs, summing to 1.7 h.", "PBEsol+U single point, 2 runs (16 atoms, spin-polarised): 61 s (100 k-points) and 66 s (36 k-points) on 4 vCPUs.", "PBEsol+U relaxation (16 atoms, 36 k-points, spin-polarised, 6 steps): 19 s on 16 vCPUs (AMD EPYC).", "PBEsol+U single point with band energies, 2 runs (16 atoms, 100 k-points, spin-polarised): 25 s (bands at 19 k-points) and 30 s (bands at 32 k-points) on 16 vCPUs (AMD EPYC).", "PBEsol+U DFPT permittivity and Born charges with their ground state (16 atoms, 64 k-points, further k-points of its own for the field's response, spin-polarised): 1.9 min on 16 vCPUs (AMD EPYC).", "phono3py and FourPhonon, phonon Boltzmann transport with three-phonon scattering and randomly sampled four-phonon processes, after a fit of force constants to given forces (8 atoms, 1,331 three-phonon q-points): 3.4 min on 16 vCPUs (AMD EPYC).", "Together these used 30 vCPU-hours."]}}